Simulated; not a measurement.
{"material": "amorphous Sb₄₈Se₅₂", "family": "infrared chalcogenide glasses", "design": {"base": "Se", "second": "Sb", "second_percent": 48, "third": null, "third_percent": 0, "fourth": null, "fourth_percent": 0}, "nominal_atomic_percent": {"Sb": 48.0, "Se": 52.0}, "method": "One cell of this glass, which learned potentials quenched from the melt and DFT then relaxed. One cell's values scatter about the glass's. The melts were cooled under a load, which was chosen to bring six trial glasses near their measured densities. So fast a quench leaves more disorder than a real glass has, and the composition may really crystallise or unmix. VASP then calculated the cells in r²SCAN+rVV10 at one k-point, without spin. A cell counts as relaxed if no force is over 0.15 eV/Å. A learned potential proposes how the ions follow a strain or a field, and directions in which it slides are pinned. That can leave one cell's modulus a fifth too high. The moduli are Voigt's averages, an upper bound. Neighbours are counted within 0.4 Å of the sum of their covalent radii but not across four-membered rings, and their means are over the atoms. The mean bond length averages each kind of bond's median. The formation energy is from the elements' crystals and molecules, whose runs had their own cutoff and k-meshes, with no correction. The electrons' responses are plain r²SCAN's. The spectrum is of independent electrons on a finer mesh, with the empty bands raised by HSE06's shift. Tauc's line is fitted where α is 100,000 to 400,000 per cm. The index is at 1550 nm, from that spectrum alone. The index leaves out the defects' absorption, below the Tauc gap or under 0.25 eV in r²SCAN. A nearly gapless cell's index can be a fifth from the others'.", "check_against_measurements": {"summary": "Against measurements on chalcogenide films and glasses, this method's mean error, and its root-mean-square error in a change, were: density 3% low and 4% (32 cases, and 1 with no value); Young's modulus 14% low and 20% (32 cases); index 7% high and 11% (18 cases); dielectric constant κ 4% high and 24% (8 cases, and 2 with no value); Tauc gap 22% low and 29% (27 cases). Over amorphous materials of all sorts, they were 1% high and 2% for 50 bond lengths, and 1% high and 13% for 53 coordination numbers. Between like materials the Tauc gap did no better than predicting no change. There were too few cases to judge dielectric constant κ. No formation energy or thermal conductivity was compared.", "properties": {"density": {"bar": "met", "least_change_taken_as_resolved": "10%"}, "Young's modulus": {"bar": "missed, with an error in a change of 20%, against a bar of 13% and 44% for predicting no change", "least_change_taken_as_resolved": "22%"}, "refractive index": {"bar": "missed, with an error in a change of 11%, against a bar of 3.5% and 22% for predicting no change", "least_change_taken_as_resolved": "13%"}, "mean bond length": {"bar": "missed, with an error in a change of 2.7% among films, against a bar of 2% and 22% for predicting no change", "least_change_taken_as_resolved": "4%"}, "mean coordination number": {"bar": "missed, with an error in a change of 13% (15% among films), against a bar of 10% and 69% for predicting no change", "least_change_taken_as_resolved": "17%"}}, "failed": {"Tauc gap, between like materials": "an error in a change of 29%, against a bar of 9% and 24% for predicting no change"}}, "atoms_in_the_cell": {"Sb": 48, "Se": 52}, "density_g_per_cm3": 5.222, "youngs_modulus_gpa": 19.295, "mean_coordination": 2.66, "mean_bond_length_angstrom": 2.681, "formation_energy_ev_per_atom": -0.131, "refractive_index": 3.654, "tauc_gap_ev": 1.069, "bulk_modulus_gpa": 15.819, "shear_modulus_gpa": 7.44, "hse06_gap_between_levels_at_gamma_ev": 0.77, "failures": ["It gave no response to a field. Its Born charges missed their sum rule by over 0.1 e an atom, as a stalled run's can, and it is left out."], "structure_from_the_learned_potential": {"cubic_cell_side_angstrom": 14.43, "positions_angstrom": {"Sb": [[9.466, 10.773, 8.988], [3.14, 9.754, 11.985], [8.912, 12.634, 11.202], [4.289, 8.354, 1.737], [12.559, 12.429, 13.844], [2.249, 10.619, 7.919], [12.112, 6.298, 0.698], [2.808, 2.384, 7.363], [12.986, 9.734, 2.649], [0.959, 3.695, 3.667], [7.394, 6.601, 0.699], [7.501, 11.664, 7.001], [13.494, 8.188, 10.786], [11.295, 13.614, 8.072], [7.266, 0.151, 1.962], [12.645, 7.826, 8.008], [11.444, 10.116, 11.56], [11.26, 7.122, 4.839], [4.113, 3.165, 1.716], [1.185, 13.748, 10.042], [3.624, 4.969, 8.297], [5.571, 0.77, 10.669], [10.529, 8.163, 2.315], [13.406, 5.751, 3.166], [5.167, 8.434, 6.866], [2.309, 11.26, 4.566], [10.784, 4.247, 8.43], [3.939, 5.753, 4.539], [13.753, 4.302, 10.662], [6.775, 3.126, 13.061], [6.966, 5.354, 9.849], [14.083, 0.968, 6.436], [8.751, 6.113, 5.798], [4.049, 0.17, 4.607], [7.304, 11.726, 2.598], [10.917, 9.596, 6.367], [13.561, 10.462, 5.552], [1.37, 13.383, 1.47], [2.778, 6.097, 12.034], [10.664, 3.37, 12.96], [7.623, 9.75, 14.094], [0.683, 1.703, 12.954], [3.864, 13.688, 13.46], [6.607, 11.016, 11.741], [7.227, 2.327, 7.307], [7.776, 8.826, 10.303], [9.687, 0.203, 5.012], [12.529, 1.446, 1.631]], "Se": [[4.855, 3.318, 4.205], [9.447, 6.605, 8.257], [1.437, 14.097, 4.186], [12.978, 5.285, 7.446], [12.158, 1.182, 13.465], [0.626, 12.742, 13.241], [13.169, 2.661, 4.683], [12.473, 13.494, 5.647], [7.399, 9.282, 5.867], [7.506, 13.945, 9.419], [0.252, 4.297, 13.114], [4.955, 0.922, 7.928], [6.074, 4.685, 7.053], [10.078, 0.055, 2.487], [11.942, 6.114, 11.229], [9.17, 11.55, 0.687], [1.982, 13.2, 7.625], [9.588, 8.356, 12.18], [0.254, 8.276, 6.544], [3.462, 8.788, 4.872], [7.109, 0.696, 4.553], [12.278, 1.632, 8.329], [1.637, 5.186, 5.717], [5.454, 10.868, 0.905], [9.457, 11.989, 5.181], [6.439, 7.513, 2.957], [1.232, 10.626, 10.328], [4.785, 12.121, 4.656], [8.059, 2.982, 9.722], [3.378, 1.792, 13.085], [5.228, 7.275, 13.896], [1.219, 5.912, 9.861], [3.872, 13.165, 10.808], [4.448, 0.37, 2.003], [8.116, 5.277, 12.375], [10.479, 4.252, 0.957], [9.726, 3.656, 6.075], [4.048, 7.832, 10.498], [13.162, 13.222, 1.986], [0.361, 7.858, 2.633], [6.379, 14.101, 13.254], [6.693, 3.816, 1.185], [4.652, 4.167, 10.564], [0.774, 1.83, 1.125], [1.822, 10.792, 2.075], [12.975, 12.478, 9.537], [1.599, 8.171, 13.311], [3.0, 5.828, 2.13], [1.544, 1.949, 9.593], [4.887, 10.518, 8.43], [8.843, 1.601, 13.282], [12.659, 9.849, 13.982]]}}, "structure_relaxed_by_dft": {"cubic_cell_side_angstrom": 14.681, "positions_angstrom": {"Sb": [[9.575, 11.147, 9.142], [3.105, 9.903, 12.126], [8.893, 12.883, 11.43], [4.377, 8.552, 1.711], [12.974, 12.627, 13.931], [1.908, 10.865, 8.056], [12.552, 6.112, 1.14], [2.803, 2.348, 7.693], [13.297, 9.763, 2.628], [1.111, 3.752, 3.628], [7.536, 6.945, 0.66], [7.544, 11.95, 7.145], [13.657, 8.256, 10.793], [11.57, 13.783, 8.078], [7.524, 0.033, 1.972], [12.796, 7.759, 8.004], [11.641, 10.183, 11.638], [11.276, 7.228, 5.101], [4.377, 3.437, 1.816], [1.018, 13.935, 10.282], [3.657, 4.981, 8.56], [5.612, 0.795, 10.929], [10.858, 8.131, 2.424], [13.908, 5.955, 3.687], [4.997, 8.772, 6.983], [2.483, 11.572, 4.701], [11.001, 4.284, 8.629], [4.138, 5.868, 4.733], [13.998, 4.321, 10.605], [6.956, 3.309, 13.349], [7.057, 5.405, 10.074], [14.291, 0.99, 6.391], [8.772, 6.315, 6.168], [4.129, 0.293, 4.57], [7.43, 11.855, 2.668], [11.218, 9.742, 6.485], [13.827, 10.376, 5.497], [1.415, 13.619, 1.47], [2.743, 6.221, 12.247], [10.92, 3.428, 13.42], [7.699, 9.932, 14.295], [0.838, 2.017, 13.23], [3.891, 13.963, 13.666], [6.676, 11.118, 11.89], [7.308, 2.409, 7.496], [7.961, 9.059, 10.334], [9.784, 0.25, 5.027], [12.758, 1.407, 1.575]], "Se": [[5.278, 3.587, 4.245], [9.748, 6.671, 8.58], [1.537, 14.367, 4.173], [13.47, 4.668, 7.853], [12.388, 1.225, 13.65], [0.824, 12.702, 13.553], [13.525, 2.646, 4.514], [12.755, 13.656, 5.693], [7.364, 9.504, 6.194], [7.437, 14.099, 9.641], [0.389, 4.537, 13.328], [4.998, 0.987, 8.17], [6.069, 4.684, 7.244], [10.25, 14.45, 2.569], [12.139, 6.106, 11.214], [9.308, 11.605, 0.76], [1.806, 13.474, 7.864], [9.718, 8.494, 12.223], [0.176, 8.14, 6.399], [3.564, 9.079, 4.799], [7.296, 0.879, 4.441], [12.429, 1.57, 8.231], [1.902, 5.093, 5.849], [5.589, 11.056, 0.85], [9.423, 12.332, 5.314], [6.614, 7.882, 2.906], [1.111, 10.824, 10.561], [4.944, 12.493, 4.588], [8.112, 3.006, 9.913], [3.48, 1.87, 13.475], [5.285, 7.437, 14.142], [1.277, 5.968, 9.995], [3.832, 13.477, 11.054], [4.677, 0.605, 2.07], [8.244, 5.405, 12.518], [10.753, 4.139, 1.228], [9.753, 3.859, 6.267], [4.004, 7.996, 10.633], [13.438, 13.417, 1.873], [0.431, 7.931, 2.454], [6.424, 14.312, 13.43], [6.903, 4.074, 1.193], [4.744, 4.27, 10.846], [0.697, 1.895, 1.167], [1.89, 11.097, 2.24], [13.163, 12.665, 9.707], [1.632, 8.319, 13.515], [3.2, 5.982, 2.306], [1.47, 1.92, 9.865], [4.528, 10.908, 8.39], [8.987, 1.729, 13.585], [12.738, 10.064, 14.065]]}}, "run_times": ["melt and quench on a learned NEP in LAMMPS, and an anneal on PET-MAD-S 1.6, 6 runs (100 atoms): 722 to 860 s each on 4 vCPUs (AMD EPYC, Intel Xeon).", "r²SCAN+rVV10 relaxation in VASP, 6 runs (100 atoms): 578 to 2,541 s each on 16 vCPUs (AMD EPYC, Intel Xeon).", "r²SCAN response to a field in VASP, 3 runs (100 atoms): 1,702 to 3,765 s each on 16 vCPUs (AMD EPYC).", "r²SCAN+rVV10 elastic constants in VASP, 5 runs (100 atoms): 539 to 1,120 s each on 16 vCPUs (AMD EPYC).", "HSE06 levels in VASP, 3 runs (100 atoms): 133 to 164 s each on 16 vCPUs (AMD EPYC).", "r²SCAN optical spectrum in VASP, 3 runs (100 atoms): 327 to 635 s each on 16 vCPUs (AMD EPYC, Intel Xeon).", "r²SCAN+rVV10 force constants in VASP, 2 runs (100 atoms): 392 to 449 s each on 16 vCPUs (AMD EPYC)."]}